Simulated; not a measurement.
{"formula": "LuNiSb", "space_group": "F-43m", "property": "Seebeck coefficient against doping and temperature", "of": {"carriers": "holes"}, "method": {"name": "Boltzmann equation at a constant relaxation time, on r²SCAN's bands with spin–orbit coupling", "program": "The DFT code and BoltzTraP2 26.3.1", "known_error": "In our tests on 18 doped crystals with gaps under 1 eV in r²SCAN, it missed 76 measured coefficients by 24 μV/K in the median, and nine in ten by under 100."}, "notes": ["BoltzTraP2 interpolated the bands from 207 k-points that symmetry leaves distinct, and misses further points near the edges by about 2 meV.", "In an intermetallic compound of a transition metal, HSE06 can make the gap far too wide.", "The undoped values hang on the gap, and the coefficient above all on the assumption that electrons and holes have the same relaxation time.", "Each mass is that of one parabolic band with as many holes and the same conductivity or Seebeck coefficient. Those are of the holes alone, and count the undoped crystal's own among them.", "While one sign of carrier conducts, the coefficient depends on how the relaxation time changes with energy, and not on its length. The second set of values has scattering in proportion to the density of states, which in doped crystals missed measurements by more, nearly always falling short, and sometimes had the wrong sign.", "The highest power factor is sought among the dopings of 10¹⁷ to 10²¹ per cm³ that give the coefficient the carriers' own sign, and leave the Fermi level within 0.5 eV of the gap.", "Doping only moves the Fermi level in the static crystal's bands, which is crude at 10²¹ per cm³. Phonon drag and polarons are left out, and whether the crystal can be so doped or so heated isn't calculated."], "caution": "Some of these results are doubtful; see the notes after them.", "structure": {"cell": {"a": 6.225}, "sites": [["Lu", "4a", 0, 0, 0], ["Ni", "4c", 0.25, 0.25, 0.25], ["Sb", "4b", 0.5, 0.5, 0.5]], "relaxed_in": "r²SCAN", "starting_structure": "a measured one from the Crystallography Open Database"}, "values": {"net_doping_per_cm3": [1e+18, 1e+19, 1e+20, 1e+21], "seebeck_coefficient_microvolt_per_K": {"300 K": [462, 284, 114, 29], "600 K": [88, 230, 183, 57], "900 K": [39, 76, 194, 84]}, "seebeck_coefficient_with_scattering_by_density_of_states_microvolt_per_K": {"300 K": [412, 228, 77, 8], "600 K": [241, 260, 135, 17], "900 K": [159, 171, 160, 30]}, "conductivity_over_relaxation_time_1e18_per_ohm_m_s": {"300 K": [0.082, 0.8, 8.0, 62], "600 K": [0.85, 1.2, 7.7, 60], "900 K": [3.7, 3.9, 8.0, 57]}, "undoped_seebeck_coefficient_microvolt_per_K": {"300 K": 130, "600 K": 64, "900 K": 34}, "undoped_seebeck_coefficient_with_scattering_by_density_of_states_microvolt_per_K": {"300 K": 439, "600 K": 234, "900 K": 157}, "undoped_conductivity_over_relaxation_time_1e18_per_ohm_m_s": {"300 K": 0.018, "600 K": 0.83, "900 K": 3.7}, "undoped_carriers_of_each_sign_per_cm3": {"300 K": 1.4e+17, "600 K": 6.7e+18, "900 K": 3.1e+19}, "fermi_level_below_the_valence_band_top_eV": {"300 K": [-0.07, -0.01, 0.09, 0.36], "600 K": [-0.1, -0.07, 0.06, 0.35], "900 K": [-0.09, -0.08, 0.02, 0.33]}, "conductivity_mass_in_electron_masses": {"300 K": [0.36, 0.35, 0.35, 0.46], "600 K": [0.36, 0.36, 0.37, 0.47], "900 K": [0.39, 0.39, 0.39, 0.49]}, "seebeck_mass_in_electron_masses": {"300 K": [0.89, 0.9, 0.91, 0.96], "600 K": [0.9, 0.9, 0.9, 0.96], "900 K": [0.92, 0.92, 0.92, 0.98]}, "highest_power_factor_over_relaxation_time_1e10_W_per_m_K2_s": {"300 K": 10, "600 K": 27, "900 K": 46}, "doping_at_that_power_factor_per_cm3": {"300 K": 7e+19, "600 K": 2e+20, "900 K": 4e+20}, "seebeck_coefficient_at_that_power_factor_microvolt_per_K": {"300 K": 133, "600 K": 138, "900 K": 132}, "gap_of_these_bands_eV": 0.3}, "ground_state": {"method": "r²SCAN", "program": "dft", "energy_above_hull_meV_per_atom": 0, "magnetic_order": "none"}, "notes_on_the_results": {"notes": ["The undoped crystal's own electrons and holes change the coefficient by 10 μV/K or more up to 10¹⁸ per cm³ at 300 K, up to 10¹⁹ at 600 K and up to 10²⁰ at 900 K, and the second set's often at heavier doping and lower temperature too. Those values hang on the gap, and on giving electrons and holes the same relaxation time. HSE06 gives these bands a gap of 0.31 eV.", "The bands have a gap of 0.30 eV, against a gap of 0.31 eV without spin–orbit coupling.", "Within 0.3 eV of their top, the valence bands have maxima at Γ (one valley, shared by 2 bands) and at Γ (one valley, 0.06 eV lower).", "The remaining notes are on the crystal's structure and ground state.", "Without spin–orbit coupling, a narrow gap in r²SCAN of a compound of Sb, Te, Hg or Tl can be too wide as well as too narrow."]}, "run_times": {"this_property": ["r²SCAN+SOC single point with band energies, 4 runs (3 atoms, 7×7×7 k-mesh): from 11 s (bands at 35 k-points) to 18 s (bands at 91 k-points) on 4 vCPUs (AMD EPYC), summing to 56 s.", "BoltzTraP2, band interpolation and Boltzmann transport (3 atoms, 10 bands, 207 irreducible k-points): 21 s on 4 vCPUs (Intel Xeon).", "BoltzTraP2, band interpolation and search for valleys (3 atoms, 10 bands, 207 irreducible k-points): 33 s on 4 vCPUs (Intel Xeon).", "Together these used 7.3 vCPU-minutes."]}}